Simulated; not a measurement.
{"series": "the reactions of one O vacancy (at O126, a vacancy of O) in a stack of amorphous La₂O₃ on amorphous SiO₂, by the reagent", "what_changes": "the reagent", "about": "These values are gathered from the members' own records, and the series may have further members that aren't given here. A pair of members is compared in the methods that have both. The methods disagree on it if two put it in opposite orders, each by more than any stated margin, and it's otherwise too close to tell if one is within that margin. Signs are counted likewise. A percentage is null where the mean size is within the margin. Agreement between methods doesn't show that they're right.", "quantities": [{"quantity": "the barrier from the start, in eV", "methods_and_checks": [{"for": ["H that leaves"], "about": "Plane-wave PAW DFT, with waves that fade out about a cutoff of 510 eV and end at 561, the one k-point (¼, ¼, ¼) and 0.01 eV of Gaussian smearing. A learned potential proposed each route, and r²SCAN and HSE06 each relaxed its ends and its elastic band, unless a member's note says otherwise. The other hybrids are single points on HSE06's path, and the other functionals on r²SCAN's. Each member has its own lowest route, so the partner atoms can differ, as well as what the series changes. A route has a start and an end. Each is this route's own local minimum, with the reactants or the products side by side, and their lowest form can lie well under it. Against 10 measured activation energies of H₂'s reaction with dangling bonds and of the H's loss, with zero-point terms, HSE06 was 0.35 eV off on average (16% of their size). That missed our marks, but beat predicting no change between like cases. The others' mean misses were: HISS 0.36 eV (17%), r²SCAN 0.39 eV (18%). At the Si and Ge of a channel, its barriers counted from H₂ in the gas were on average 0.33 eV too low (21%), and its energies to free an H atom 0.48 eV too high (18%). Some of the measured barriers count from H₂ dissolved in the oxide, which could move that first error by 0.1 eV (6%) either way. Those are all in Si, SiGe, SiC or SiO₂, and no other material's, passivant's or step's energy was checked."}, {"for": ["H₂"], "about": "Plane-wave PAW DFT, with waves that fade out about a cutoff of 510 eV and end at 561, the one k-point (¼, ¼, ¼) and 0.01 eV of Gaussian smearing. A learned potential proposed each route, and r²SCAN and HSE06 each relaxed its ends and its elastic band, unless a member's note says otherwise. The other hybrids are single points on HSE06's path, and the other functionals on r²SCAN's. Each member has its own lowest route, so the partner atoms can differ, as well as what the series changes. A route has a start and an end. Each is this route's own local minimum, with the reactants or the products side by side, and their lowest form can lie well under it. A site alone was relaxed once from the clean stack's structure, with no search for lower forms. Against 10 measured activation energies of H₂'s reaction with dangling bonds and of the H's loss, with zero-point terms, HSE06 was 0.35 eV off on average (16% of their size). That missed our marks, but beat predicting no change between like cases. The others' mean misses were: HISS 0.36 eV (17%), r²SCAN 0.39 eV (18%). At the Si and Ge of a channel, its barriers counted from H₂ in the gas were on average 0.33 eV too low (21%), and its energies to free an H atom 0.48 eV too high (18%). Some of the measured barriers count from H₂ dissolved in the oxide, which could move that first error by 0.1 eV (6%) either way. Those are all in Si, SiGe, SiC or SiO₂, and no other material's, passivant's or step's energy was checked."}], "members": [{"member": "H that leaves", "note": "The step is H in the O vacancy → the vacancy + H on a nearby anion, in a cell of charge +1. The two paths differ in whether La31–O89 changes, so some of the functionals' spread may come from that.", "HSE06": 2.78, "HISS": 2.97, "r²SCAN": 2.64}, {"member": "H₂", "note": "The step is the O vacancy + H₂ → 2 H on its cations. The two paths differ in whether La3–O134, La15–H196, La16–O87 and La20–H197 change, so some of the functionals' spread may come from that.", "HSE06": 0.0, "HISS": 0.01, "r²SCAN": 0.0, "r²SCAN+rVV10": 0.0, "RPBE": 0.0}], "agreement": {"margin": 0.05, "all methods": {"on_each_member's_sign": {"agree": 1, "disagree": 0, "too_close_to_tell": 1}, "on_each_pair's_order": {"agree": 1, "disagree": 0}}, "HISS against HSE06": {"on_each_member's_sign": {"agree": 1, "disagree": 0, "too_close_to_tell": 1}, "on_each_pair's_order": {"agree": 1, "disagree": 0}, "mean_difference": 0.1, "mean_absolute_difference_as_percent_of_the_mean_size": 7.2, "mean_absolute_difference_in_changes_between_members_as_percent_of_their_mean_size": 6.5}, "r²SCAN against HSE06": {"on_each_member's_sign": {"agree": 1, "disagree": 0, "too_close_to_tell": 1}, "on_each_pair's_order": {"agree": 1, "disagree": 0}, "mean_difference": -0.07, "mean_absolute_difference_as_percent_of_the_mean_size": 5.0, "mean_absolute_difference_in_changes_between_members_as_percent_of_their_mean_size": 5.0}}}, {"quantity": "the reverse barrier, in eV", "methods_and_checks": [{"for": ["H that leaves"], "about": "Plane-wave PAW DFT, with waves that fade out about a cutoff of 510 eV and end at 561, the one k-point (¼, ¼, ¼) and 0.01 eV of Gaussian smearing. A learned potential proposed each route, and r²SCAN and HSE06 each relaxed its ends and its elastic band, unless a member's note says otherwise. The other hybrids are single points on HSE06's path, and the other functionals on r²SCAN's. Each member has its own lowest route, so the partner atoms can differ, as well as what the series changes. A route has a start and an end. Each is this route's own local minimum, with the reactants or the products side by side, and their lowest form can lie well under it. Against 10 measured activation energies of H₂'s reaction with dangling bonds and of the H's loss, with zero-point terms, HSE06 was 0.35 eV off on average (16% of their size). That missed our marks, but beat predicting no change between like cases. The others' mean misses were: HISS 0.36 eV (17%), r²SCAN 0.39 eV (18%). At the Si and Ge of a channel, its barriers counted from H₂ in the gas were on average 0.33 eV too low (21%), and its energies to free an H atom 0.48 eV too high (18%). Some of the measured barriers count from H₂ dissolved in the oxide, which could move that first error by 0.1 eV (6%) either way. Those are all in Si, SiGe, SiC or SiO₂, and no other material's, passivant's or step's energy was checked."}, {"for": ["H₂"], "about": "Plane-wave PAW DFT, with waves that fade out about a cutoff of 510 eV and end at 561, the one k-point (¼, ¼, ¼) and 0.01 eV of Gaussian smearing. A learned potential proposed each route, and r²SCAN and HSE06 each relaxed its ends and its elastic band, unless a member's note says otherwise. The other hybrids are single points on HSE06's path, and the other functionals on r²SCAN's. Each member has its own lowest route, so the partner atoms can differ, as well as what the series changes. A route has a start and an end. Each is this route's own local minimum, with the reactants or the products side by side, and their lowest form can lie well under it. A site alone was relaxed once from the clean stack's structure, with no search for lower forms. Against 10 measured activation energies of H₂'s reaction with dangling bonds and of the H's loss, with zero-point terms, HSE06 was 0.35 eV off on average (16% of their size). That missed our marks, but beat predicting no change between like cases. The others' mean misses were: HISS 0.36 eV (17%), r²SCAN 0.39 eV (18%). At the Si and Ge of a channel, its barriers counted from H₂ in the gas were on average 0.33 eV too low (21%), and its energies to free an H atom 0.48 eV too high (18%). Some of the measured barriers count from H₂ dissolved in the oxide, which could move that first error by 0.1 eV (6%) either way. Those are all in Si, SiGe, SiC or SiO₂, and no other material's, passivant's or step's energy was checked."}], "members": [{"member": "H that leaves", "note": "The step is H in the O vacancy → the vacancy + H on a nearby anion, in a cell of charge +1. The two paths differ in whether La31–O89 changes, so some of the functionals' spread may come from that.", "HSE06": 0.19, "HISS": 0.28, "r²SCAN": 0.15}, {"member": "H₂", "note": "The step is the O vacancy + H₂ → 2 H on its cations. The two paths differ in whether La3–O134, La15–H196, La16–O87 and La20–H197 change, so some of the functionals' spread may come from that.", "HSE06": 2.62, "HISS": 2.78, "r²SCAN": 2.44, "r²SCAN+rVV10": 2.38, "RPBE": 2.3}], "agreement": {"margin": 0.05, "all methods": {"on_each_member's_sign": {"agree": 2, "disagree": 0}, "on_each_pair's_order": {"agree": 1, "disagree": 0}}, "HISS against HSE06": {"on_each_member's_sign": {"agree": 2, "disagree": 0}, "on_each_pair's_order": {"agree": 1, "disagree": 0}, "mean_difference": 0.125, "mean_absolute_difference_as_percent_of_the_mean_size": 8.9, "mean_absolute_difference_in_changes_between_members_as_percent_of_their_mean_size": 2.9}, "r²SCAN against HSE06": {"on_each_member's_sign": {"agree": 2, "disagree": 0}, "on_each_pair's_order": {"agree": 1, "disagree": 0}, "mean_difference": -0.11, "mean_absolute_difference_as_percent_of_the_mean_size": 7.8, "mean_absolute_difference_in_changes_between_members_as_percent_of_their_mean_size": 5.8}}}, {"quantity": "the reaction energy, in eV", "methods_and_checks": [{"for": ["H that leaves"], "about": "Plane-wave PAW DFT, with waves that fade out about a cutoff of 510 eV and end at 561, the one k-point (¼, ¼, ¼) and 0.01 eV of Gaussian smearing. A learned potential proposed each route, and r²SCAN and HSE06 each relaxed its ends and its elastic band, unless a member's note says otherwise. The other hybrids are single points on HSE06's path, and the other functionals on r²SCAN's. Each member has its own lowest route, so the partner atoms can differ, as well as what the series changes. A route has a start and an end. Each is this route's own local minimum, with the reactants or the products side by side, and their lowest form can lie well under it. Against 10 measured activation energies of H₂'s reaction with dangling bonds and of the H's loss, with zero-point terms, HSE06 was 0.35 eV off on average (16% of their size). That missed our marks, but beat predicting no change between like cases. The others' mean misses were: HISS 0.36 eV (17%), r²SCAN 0.39 eV (18%). At the Si and Ge of a channel, its barriers counted from H₂ in the gas were on average 0.33 eV too low (21%), and its energies to free an H atom 0.48 eV too high (18%). Some of the measured barriers count from H₂ dissolved in the oxide, which could move that first error by 0.1 eV (6%) either way. Those are all in Si, SiGe, SiC or SiO₂, and no other material's, passivant's or step's energy was checked."}, {"for": ["H₂"], "about": "Plane-wave PAW DFT, with waves that fade out about a cutoff of 510 eV and end at 561, the one k-point (¼, ¼, ¼) and 0.01 eV of Gaussian smearing. A learned potential proposed each route, and r²SCAN and HSE06 each relaxed its ends and its elastic band, unless a member's note says otherwise. The other hybrids are single points on HSE06's path, and the other functionals on r²SCAN's. Each member has its own lowest route, so the partner atoms can differ, as well as what the series changes. A route has a start and an end. Each is this route's own local minimum, with the reactants or the products side by side, and their lowest form can lie well under it. A site alone was relaxed once from the clean stack's structure, with no search for lower forms. Against 10 measured activation energies of H₂'s reaction with dangling bonds and of the H's loss, with zero-point terms, HSE06 was 0.35 eV off on average (16% of their size). That missed our marks, but beat predicting no change between like cases. The others' mean misses were: HISS 0.36 eV (17%), r²SCAN 0.39 eV (18%). At the Si and Ge of a channel, its barriers counted from H₂ in the gas were on average 0.33 eV too low (21%), and its energies to free an H atom 0.48 eV too high (18%). Some of the measured barriers count from H₂ dissolved in the oxide, which could move that first error by 0.1 eV (6%) either way. Those are all in Si, SiGe, SiC or SiO₂, and no other material's, passivant's or step's energy was checked."}], "members": [{"member": "H that leaves", "note": "The step is H in the O vacancy → the vacancy + H on a nearby anion, in a cell of charge +1. The two paths differ in whether La31–O89 changes, so some of the functionals' spread may come from that.", "HSE06": 2.59, "HISS": 2.69, "r²SCAN": 2.49}, {"member": "H₂", "note": "The step is the O vacancy + H₂ → 2 H on its cations. The two paths differ in whether La3–O134, La15–H196, La16–O87 and La20–H197 change, so some of the functionals' spread may come from that.", "HSE06": -2.62, "HISS": -2.78, "r²SCAN": -2.44, "r²SCAN+rVV10": -2.38, "RPBE": -2.3}], "agreement": {"margin": 0.05, "all methods": {"on_each_member's_sign": {"agree": 2, "disagree": 0}, "on_each_pair's_order": {"agree": 1, "disagree": 0}}, "HISS against HSE06": {"on_each_member's_sign": {"agree": 2, "disagree": 0}, "on_each_pair's_order": {"agree": 1, "disagree": 0}, "mean_difference": -0.03, "mean_absolute_difference_as_percent_of_the_mean_size": 5.0, "mean_absolute_difference_in_changes_between_members_as_percent_of_their_mean_size": 5.0}, "r²SCAN against HSE06": {"on_each_member's_sign": {"agree": 2, "disagree": 0}, "on_each_pair's_order": {"agree": 1, "disagree": 0}, "mean_difference": 0.04, "mean_absolute_difference_as_percent_of_the_mean_size": 5.4, "mean_absolute_difference_in_changes_between_members_as_percent_of_their_mean_size": 5.4}}}]}